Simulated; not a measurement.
{"formula": "Cu2MnTiS4", "space_group": "I-42m", "property": "band gap and magnetic moments under pressure", "method": {"name": "r²SCAN, from cells of slightly less and more volume with the shape and atoms relaxed, at 0 K", "program": "dft", "known_error": "In our tests of r²SCAN on nine mostly stiff crystals without moments, the gap's dE/d ln V was on average 1.0 eV from the measured one and its dE/dP 7 meV per GPa, though a soft crystal's error per GPa can be many times that, and those tests say nothing of a magnet's slopes."}, "notes": ["The remaining notes are on the crystal's structure and ground state.", "r²SCAN can choose the wrong magnetic order, or give one to a crystal that really has none."], "caution": "Some of these results are doubtful; see the notes after them.", "structure": {"cell": {"a": 5.406, "c": 10.54}, "sites": [["Cu", "4d", 0, 0.5, 0.25], ["Mn", "2a", 0, 0, 0], ["Ti", "2b", 0, 0, 0.5], ["S", "8i", 0.2414, 0.2414, 0.3708]], "relaxed_in": "r²SCAN", "starting_structure": "a calculated one from the Alexandria database"}, "values": {"gap_slope_with_pressure_meV_per_GPa": 4.5, "gap_slope_with_log_volume_eV": -0.35, "least_direct_gap_slope_with_log_volume_eV": -0.54, "log_moment_slope_with_log_volume": 0.13, "hydrostatic_bulk_modulus_GPa": 78.6}, "ground_state": {"method": "r²SCAN", "program": "dft", "energy_above_hull_meV_per_atom": 36, "band_gap_eV": 1.01, "magnetic_order": "antiferromagnetic"}, "notes_on_the_results": {"notes": ["With 2% less and more volume (steps of 0.02 in ln V), and the shape and atoms relaxed, in the same magnetic order, the pressure changes by +1.64 and −1.50 GPa, which is a bulk modulus of 78.6 GPa. Each 1% of volume changes a by 0.32% and c by 0.35%.", "The r²SCAN gap changes by +4 meV when squeezed and by −11 meV when stretched, so dE/d ln V is −0.35 eV and dE/dP is 4.5 meV per GPa. The two sides differ, so that slope is rough.", "The least direct gap changes by +11 meV when squeezed and by −11 meV when stretched, so its dE/d ln V is −0.54 eV and its dE/dP is 6.9 meV per GPa.", "The integral of the spin density's size, which is 0.61 μB per atom, changes by −0.26% when squeezed and by +0.24% when stretched, so d ln m/d ln V is 0.13.", "A slope of under 1 eV in the volume is within the method's error, so even its sign is unsure.", "The remaining notes are on the crystal's structure and ground state.", "Without a U, the gap in r²SCAN of a compound with moments on an open d shell can be several times too narrow."]}, "run_times": {"this_property": ["r²SCAN relaxation in a fixed cell, 6 runs (16 atoms, 128 k-points, spin-polarised): from 27 s (1 step) to 56 s (4 steps) on 16 vCPUs (AMD EPYC), summing to 3.8 min.", "r²SCAN single point with band energies, 3 runs (16 atoms, 128 k-points, spin-polarised): from 24 s (bands at 36 k-points) to 26 s (bands at 37 k-points) on 16 vCPUs (AMD EPYC), summing to 74 s.", "Together these used 81 vCPU-minutes."]}}